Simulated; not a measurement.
{"formula": "ZrTi2Pd4Sb4", "space_group": "I-42m", "property": "band gap under pressure", "method": {"name": "r²SCAN, from cells of slightly less and more volume with the shape and atoms relaxed, at 0 K", "program": "dft", "known_error": "In our tests of r²SCAN on nine mostly stiff crystals without moments, the gap's dE/d ln V was on average 1.0 eV from the measured one and its dE/dP 7 meV per GPa, though a soft crystal's error per GPa can be many times that."}, "notes": ["The slopes leave out spin–orbit coupling, which can change them."], "caution": "Some of these results are doubtful; see the notes after them.", "structure": {"cell": {"a": 6.244, "c": 12.281}, "sites": [["Zr", "2a", 0, 0, 0], ["Ti", "4d", 0, 0.5, 0.25], ["Pd", "8i", 0.2415, 0.2415, 0.1325], ["Sb", "4c", 0, 0.5, 0], ["Sb", "4e", 0, 0, 0.2607]], "relaxed_in": "r²SCAN", "starting_structure": "a calculated one from the Open Quantum Materials Database"}, "values": {"gap_slope_with_pressure_meV_per_GPa": 6.6, "gap_slope_with_log_volume_eV": -0.76, "least_direct_gap_slope_with_log_volume_eV": -0.95, "hydrostatic_bulk_modulus_GPa": 114}, "ground_state": {"method": "r²SCAN", "program": "dft", "energy_above_hull_meV_per_atom": 9, "band_gap_eV": 0.82, "band_gap_with_spin_orbit_eV": 0.76, "magnetic_order": "none"}, "notes_on_the_results": {"notes": ["With 2% less and more volume (steps of 0.02 in ln V), and the shape and atoms relaxed, the pressure changes by +2.40 and −2.18 GPa, which is a bulk modulus of 114 GPa. Each 1% of volume changes a by 0.32% and c by 0.37%.", "The r²SCAN gap changes by +15 meV when squeezed and by −15 meV when stretched, so dE/d ln V is −0.76 eV and dE/dP is 6.6 meV per GPa.", "The least direct gap changes by +19 meV when squeezed and by −19 meV when stretched, so its dE/d ln V is −0.95 eV and its dE/dP is 8.3 meV per GPa.", "A slope of under 1 eV in the volume is within the method's error, so even its sign is unsure.", "The remaining notes are on the crystal's structure and ground state.", "Without spin–orbit coupling, a narrow gap in r²SCAN of a compound of Sb, Te, Hg or Tl can be too wide as well as too narrow."]}, "run_times": {"this_property": ["r²SCAN relaxation in a fixed cell, 5 runs (11 atoms, 144 k-points): from 9 s (1 step) to 23 s (4 steps) on 16 vCPUs, summing to 79 s.", "r²SCAN single point with band energies, 3 runs (11 atoms, 5×5×5 k-mesh, bands at 32 k-points): 24 to 33 s each on 4 vCPUs (AMD EPYC), summing to 88 s.", "Together these used 27 vCPU-minutes."]}}